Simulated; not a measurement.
{"formula": "Na2FeRhO4", "space_group": "P2/m", "property": "relaxed structure and formation energy", "method": {"name": "r²SCAN+U (U = 2.5 eV on Fe)", "program": "dft", "known_error": "On oxides and halides with a U in our tests, it missed measured formation enthalpies by 0.03 eV per atom and volumes by 1% on average. Its competing phases and elements may have used any of our builds. Put on one zero, their energies agreed within 0.13 meV per atom in nine of ten, but about one magnetic run in fifty ended in another state."}, "notes": ["A learned potential took the relaxation's first steps, and DFT finished it. No distortion of lower symmetry was looked for, except any that an order of spins or orbitals brings, so the crystal may be unstable against one.", "The hull is built from a list of measured and predicted phases of these elements, in the same method. Most of those were relaxed by a learned potential and then loosely by DFT, which in a few left the potential's cell as it was.", "The energies of the metals with a U, and of O₂, F₂ and Cl₂, each have a shift that is fitted to measured formation enthalpies.", "A label such as Na1 counts that element's sites, in the structure's order.", "The formation energy is relative to bcc Na, Fe's fitted energy, fcc Rh and O₂'s fitted energy.", "Our list of phases has no other structure of this formula, so none was compared.", "Its gap is called direct or indirect in the zone of the magnetic cell, which is twice as large as the crystal's primitive cell and folds its bands.", "In our tests on oxides, the gap in r²SCAN with a U missed measured ones by 0.5 eV on average, and was about as often too wide as too narrow.", "r²SCAN+U can choose the wrong magnetic order, or give one to a crystal that really has none."], "values": {"formation_energy_eV_per_atom": -1.614, "energy_above_hull_meV_per_atom": 0, "band_gap_eV": 1.16, "gap_is_direct": true, "least_direct_gap_eV": 1.16, "density_g_per_cm3": 5.24, "volume_Å3_per_atom": 10.65, "magnetic_order": "antiferromagnetic", "kind_of_order_is_decided_in_this_method": true, "net_moment_μB_per_formula_unit": 0.0, "dimensions_of_bonding": 3, "is_polar": false, "nearest_neighbours_Å": {"Fe–O": 2.05, "Rh–O": 2.07, "Na–O": 2.33}, "neighbours": {"Na1": "6 O (2 at 2.33 and 4 at 2.36 Å) [NaO₆ octahedron, angles 80 to 100°]", "Na2": "6 O (4 at 2.36 and 2 at 2.37 Å) [NaO₆ octahedron, angles 81 to 99°]", "Fe": "6 O (2 at 2.05 and 4 at 2.06 Å) [FeO₆ octahedron, angles 84 to 96°]", "Rh": "6 O (4 at 2.07 and 2 at 2.08 Å) [RhO₆ octahedron, angles 84 to 96°]", "O1": "2 Fe at 2.06 Å, 1 Rh at 2.08 Å and 3 Na (1 at 2.33 and 2 at 2.36 Å)", "O2": "1 Fe at 2.05 Å, 2 Rh at 2.07 Å and 3 Na (2 at 2.36 and 1 at 2.37 Å)"}, "shortest_distances_of_other_pairs_Å": {"Na–Na": 3.05, "Fe–Rh": 3.05, "Fe–Fe": 3.07, "Rh–Rh": 3.07, "Na–Fe": 3.16, "Na–Rh": 3.16}, "lowest_mixture_of_other_formulas": [{"formula": "NaFeO2", "space_group": "R-3m", "share_of_atoms": 0.5, "formation_energy_eV_per_atom": -1.797, "structure_is_from": "the Materials Project"}, {"formula": "NaRhO2", "space_group": "R-3m", "share_of_atoms": 0.5, "formation_energy_eV_per_atom": -1.425, "structure_is_from": "the Materials Project"}], "energy_above_that_mixture_meV_per_atom": -3}, "structure": {"cell": {"a": 5.263, "b": 3.068, "c": 5.566, "beta": 108.58}, "sites": [["Na", "1a", 0, 0, 0], ["Na", "1e", 0.5, 0.5, 0], ["Fe", "1f", 0, 0.5, 0.5], ["Rh", "1g", 0.5, 0, 0.5], ["O", "2m", 0.2312, 0, 0.7057], ["O", "2n", 0.2634, 0.5, 0.2973]], "relaxed_in": "r²SCAN+U (U = 2.5 eV on Fe)", "before_relaxation": {"source": "a calculated one from the Alexandria database", "space_group": "P2/m", "cell": {"a": 5.325, "b": 3.108, "c": 5.654, "beta": 108.55}, "sites": [["Na", "1a", 0, 0, 0], ["Na", "1e", 0.5, 0.5, 0], ["Fe", "1f", 0, 0.5, 0.5], ["Rh", "1g", 0.5, 0, 0.5], ["O", "2m", 0.2293, 0, 0.7045], ["O", "2n", 0.263, 0.5, 0.2987]]}}, "notes_on_the_results": {"notes": ["Through its 6 O, Na1 shares edges with 6 Na, 4 Fe and 2 Rh, and corners with 6 Rh. Through its 6 O, Na2 shares edges with 6 Na, 2 Fe and 4 Rh, and corners with 6 Fe. Through its 6 O, Fe shares edges with 6 Na, 2 Fe and 4 Rh, and corners with 6 Na. Through its 6 O, Rh shares edges with 6 Na, 4 Fe and 2 Rh, and corners with 6 Na.", "Occupations of the d shells' natural orbitals, out of 1 for each spin, with U = 2.5 eV on Fe: Fe, majority 1.00 × 3, 0.99 × 2 and minority 0.29, 0.26, 0.09, 0.08 × 2."]}, "run_times": {"relaxation_and_ground_state": ["The learned potential PET-OMat, first guess at the structure, which DFT may not use (8 atoms): 7 s on 4 vCPUs (AMD EPYC).", "r²SCAN+U single point, 20 runs: from 8 s (8 atoms, 96 k-points, light settings) to 30 s (8 atoms, 432 k-points, spin-polarised) on 4 vCPUs (Intel Xeon), summing to 4.7 min.", "r²SCAN+U single point, 5 runs (spin-polarised): from 13 s (32 atoms, 30 k-points, light settings) to 25 s (32 atoms, 24 k-points, light settings) on 16 vCPUs (Intel Xeon), summing to 98 s.", "r²SCAN+U relaxation (8 atoms, 96 k-points, spin-polarised, 5 steps): 22 s on 4 vCPUs (Intel Xeon).", "r²SCAN+U single point with band energies, 3 runs (16 atoms, 216 k-points, spin-polarised): from 18 s (bands at 30 k-points) to 28 s (bands at 127 k-points) on 16 vCPUs (Intel Xeon), summing to 65 s.", "Together these used 64 vCPU-minutes."]}}